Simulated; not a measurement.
{"material": "amorphous SiO₂/largely crystalline HfO₂ with an oxide layer of 75% Ta and 25% Lu", "family": "dipole layers between amorphous silica and largely crystalline hafnia", "design": {"dopant": "Lu", "codopant": "Ta", "share": 75}, "added_cations_1e14_per_cm2": {"Lu": 1.81, "Ta": 5.44}, "method": "Learned potentials made this structure. NEP89 quenched the two films, and PET-MAD relaxed them, and then, with every mass set to 25 u, melted the middle of the stack at 5000 K, held it at 3200 K for 4.5 ps, cooled it to 1400 K in 9 ps and then to 100 K, and relaxed it. r²SCAN at 500 eV (PAW, Γ point, dipole correction) then relaxed it for up to 12 steps, towards 0.12 eV/Å. Atoms tagged 0 stayed where the potentials put them, and those tagged 2 moved as one body. The undoped stacks' and crystalline oxides' values were calculated beforehand in the DFT code, with the same PAW files. A threshold shift is the vacuum step of a blank, which is the same stack with a layer of HfO₂, less this stack's.", "check_against_measurements": "This method missed its check: for six elements, differences between mean shifts were 0.32 V off, where 0.25 was allowed and predicting no change gives 0.44. That supports a large change's direction, and not its size. The other quantities are unchecked. No measured shift was compared for Lu.", "limits": "There is no silicon channel, gate metal or fixed charge, and the layer was put at the interface by hand. The potentials have no explicit long-range electrostatics. PET-MAD's energies favour large dipoles more than r²SCAN's do, so it probably exaggerates differences between layers. The slab's free faces can set its gap. The melt's height is fixed by an assumed volume for each oxide, which the added thickness mostly repeats.", "note": "This is one small glass. Its step scatters from glass to glass by 0.6 to 1.2 V, depending on the layer, so only the mean of many is a prediction. A state's shares are as the DFT code divides it among the atoms, and another division would give other shares.", "zero_of_the_shifts": "The blank only adds HfO₂ to HfO₂, which should shift nothing, yet its vacuum step lies 0.26 ± 0.05 V from that of the stack with no layer, for an unknown cause. So the zero of these shifts is unsure by about that much, and those from the blank were mostly more negative than the measured ones.", "threshold_shift_of_all_cells_V": {"mean": 0.035, "standard_error": 0.078, "cells": 127, "mean_from_the_stack_with_no_layer": 0.296}, "r2SCAN": {"vacuum_step_hafnia_less_silica_eV": -1.415, "slab_gap_eV": 4.207, "highest_filled_state_shares": {"O": 0.9, "Si": 0.03, "Hf": 0.0, "Ta": 0.0, "Lu": 0.07}, "lowest_empty_state_shares": {"O": 0.32, "Si": 0.01, "Hf": 0.02, "Ta": 0.64, "Lu": 0.0}, "threshold_shift_V": -0.287, "largest_force_left_eV_per_angstrom": 0.091, "dopants": {"Lu": {"effective_coordination_number": 4.23, "oxygen_bond_angstrom": 2.133, "share_of_its_oxygens_on_Si": 0.78, "share_of_its_oxygens_on_Hf": 0.11}, "Ta": {"effective_coordination_number": 4.61, "oxygen_bond_angstrom": 1.904, "share_of_its_oxygens_on_Si": 0.43, "share_of_its_oxygens_on_Hf": 0.22}}, "Si_O_Si_bridges": 40, "oxygens_on_one_Si": 16, "O_O_bonds": 0}, "structure_from_the_learned_potentials": {"cell_angstrom": [10.5, 10.5, 29.0], "elements": "O O O O O Si Si Si Si O Si Si O O O O O O O O Si Si O O Si Si O O O O Si O O Si Si O O Si O O Si Si Si Si O Si O O O O O O Si Si O O O Si O O O O O Si O O O O O Si O O Hf O Hf Hf Hf Hf O O O O O O O O O O O Hf O O O O O O O O O O O O O O Hf Hf Hf O O O O O Hf Hf Hf O O O O O Hf Hf Hf Hf Hf Hf O Hf O Hf Hf O O O O O Hf Hf O O Hf O O O O O Ta Ta O Ta Lu O O O O Ta O O O O O O Ta O O O Ta Lu O O", "tags": "01101001111001001110010101100011110000111111101110000111000000000011100122111121112121122122212112121221121221212121121212212222112211112122211211111111111111111111111111", "positions_angstrom": [[1.5, 6.109, 8.378], [0.244, 2.336, 11.266], [0.697, 10.252, 11.292], [9.453, 1.032, 5.052], [7.708, 6.729, 12.153], [4.208, 8.184, 6.057], [9.647, 2.476, 5.846], [10.128, 8.093, 14.079], [10.321, 8.872, 11.135], [3.682, 9.411, 10.306], [7.937, 3.837, 9.196], [3.072, 6.487, 8.245], [7.533, 4.379, 7.748], [8.753, 9.143, 11.039], [8.498, 3.562, 5.433], [2.8, 2.696, 7.371], [1.939, 1.38, 9.523], [9.377, 4.697, 11.855], [5.293, 7.842, 11.559], [9.347, 2.106, 7.41], [7.524, 4.675, 6.161], [8.44, 5.822, 11.05], [7.769, 8.031, 7.49], [1.225, 4.745, 10.859], [6.704, 9.218, 7.52], [0.119, 6.962, 8.804], [3.95, 4.207, 15.576], [3.265, 4.152, 5.286], [8.193, 6.123, 5.777], [9.105, 8.671, 5.25], [10.353, 3.841, 10.862], [5.2, 2.811, 11.149], [9.681, 0.718, 9.442], [6.512, 1.908, 10.912], [9.963, 10.041, 5.563], [0.976, 9.902, 5.043], [5.645, 8.907, 6.335], [2.952, 1.328, 8.235], [5.976, 0.349, 10.723], [3.177, 6.654, 16.315], [4.325, 5.505, 16.405], [3.853, 7.876, 10.92], [0.537, 1.032, 10.322], [4.757, 3.645, 12.47], [9.419, 6.359, 9.789], [2.338, 2.895, 5.814], [7.465, 1.996, 12.211], [3.628, 6.768, 9.736], [9.554, 3.737, 9.446], [3.351, 7.867, 7.41], [0.69, 3.065, 5.682], [9.98, 10.101, 7.185], [4.397, 5.188, 5.924], [4.933, 10.176, 9.624], [5.882, 9.09, 8.904], [4.0, 4.986, 11.916], [5.934, 4.643, 5.721], [2.359, 10.478, 5.659], [3.961, 5.355, 7.493], [3.424, 9.337, 5.237], [2.252, 0.192, 7.291], [2.692, 1.472, 5.064], [4.458, 0.77, 8.499], [8.807, 7.499, 6.383], [10.143, 7.243, 7.246], [4.354, 6.725, 5.31], [0.528, 8.212, 9.77], [7.337, 4.914, 10.256], [7.253, 2.39, 9.545], [9.003, 0.622, 7.967], [7.481, 0.161, 7.537], [2.7, 7.426, 12.026], [4.106, 4.972, 23.528], [5.256, 3.221, 23.953], [8.443, 8.495, 19.808], [5.768, 3.188, 18.671], [0.445, 6.69, 18.744], [0.563, 10.183, 18.376], [0.005, 3.23, 23.957], [1.717, 10.065, 20.174], [4.243, 10.231, 20.069], [1.754, 3.318, 20.224], [2.813, 3.228, 23.903], [4.495, 4.993, 18.008], [5.576, 4.972, 22.139], [9.516, 3.045, 19.601], [9.513, 6.69, 20.161], [5.575, 8.474, 22.136], [0.002, 10.229, 23.951], [5.73, 10.234, 18.586], [8.06, 10.228, 23.902], [8.102, 8.478, 21.945], [5.576, 1.475, 22.134], [6.996, 3.228, 20.323], [2.811, 10.225, 23.899], [9.51, 10.369, 19.757], [8.842, 1.609, 14.674], [2.855, 1.48, 21.944], [1.127, 1.699, 14.36], [2.853, 8.479, 21.939], [1.642, 1.485, 18.485], [5.253, 10.224, 23.949], [5.25, 6.722, 23.951], [1.226, 9.978, 16.358], [5.868, 6.805, 18.553], [1.441, 10.23, 22.426], [3.119, 1.492, 19.82], [8.104, 4.976, 21.947], [0.001, 6.726, 23.953], [6.007, 9.98, 13.671], [8.059, 6.731, 23.902], [1.937, 8.302, 18.093], [6.694, 3.224, 22.427], [8.314, 1.47, 19.863], [1.444, 3.231, 22.428], [3.543, 1.428, 15.519], [7.012, 6.723, 20.256], [8.105, 1.48, 21.946], [7.036, 1.562, 18.353], [8.063, 3.228, 23.904], [3.151, 5.011, 19.853], [4.103, 8.473, 23.525], [9.354, 8.477, 23.53], [8.425, 4.918, 19.773], [6.69, 6.724, 22.427], [9.357, 4.976, 23.531], [2.809, 6.729, 23.895], [4.109, 1.474, 23.528], [1.76, 6.79, 20.309], [0.709, 3.388, 18.307], [6.692, 10.225, 22.427], [0.325, 8.479, 22.14], [4.303, 3.317, 20.047], [6.079, 1.95, 15.007], [1.826, 5.118, 18.369], [4.334, 6.686, 19.983], [9.357, 1.479, 23.531], [3.2, 8.474, 19.813], [0.327, 1.483, 22.14], [2.854, 4.974, 21.942], [1.439, 6.728, 22.424], [0.992, 7.681, 14.944], [1.401, 3.294, 16.425], [0.325, 4.978, 22.138], [3.66, 2.797, 13.262], [9.914, 8.386, 18.297], [10.387, 0.75, 15.348], [5.074, 0.221, 15.084], [5.769, 6.22, 16.127], [2.339, 8.36, 16.066], [6.966, 8.89, 12.073], [4.592, 8.485, 18.272], [9.937, 9.689, 14.384], [6.994, 10.207, 20.279], [1.864, 4.785, 13.766], [7.445, 2.71, 14.042], [4.544, 1.517, 18.329], [6.981, 4.923, 18.389], [0.045, 7.923, 12.49], [7.101, 8.445, 18.353], [9.952, 1.056, 17.202], [5.927, 10.171, 16.566], [2.275, 5.566, 12.198], [8.811, 7.323, 14.536], [9.837, 5.071, 18.225], [8.137, 4.243, 14.791], [2.59, 2.924, 14.955], [7.206, 6.0, 14.323], [6.07, 4.148, 13.291], [3.654, 9.256, 15.168]]}, "structure_after_r2SCAN": {"cell_angstrom": [10.5, 10.5, 29.0], "elements": "O O O O O Si Si Si Si O Si Si O O O O O O O O Si Si O O Si Si O O O O Si O O Si Si O O Si O O Si Si Si Si O Si O O O O O O Si Si O O O Si O O O O O Si O O O O O Si O O Hf O Hf Hf Hf Hf O O O O O O O O O O O Hf O O O O O O O O O O O O O O Hf Hf Hf O O O O O Hf Hf Hf O O O O O Hf Hf Hf Hf Hf Hf O Hf O Hf Hf O O O O O Hf Hf O O Hf O O O O O Ta Ta O Ta Lu O O O O Ta O O O O O O Ta O O O Ta Lu O O", "tags": "01101001111001001110010101100011110000111111101110000111000000000011100122111121112121122122212112121221121221212121121212212222112211112122211211111111111111111111111111", "positions_angstrom": [[1.5, 6.109, 8.378], [0.283, 2.343, 11.248], [0.784, 10.262, 11.277], [9.453, 1.032, 5.052], [7.892, 6.744, 12.089], [4.208, 8.184, 6.057], [9.647, 2.476, 5.846], [10.526, 7.982, 13.945], [10.477, 8.863, 11.036], [3.749, 9.423, 10.356], [8.1, 3.812, 9.131], [3.072, 6.487, 8.245], [7.533, 4.379, 7.748], [8.915, 9.105, 10.868], [8.498, 3.562, 5.433], [2.8, 2.696, 7.371], [1.978, 1.399, 9.532], [9.574, 4.733, 11.795], [5.434, 7.801, 11.436], [9.347, 2.106, 7.41], [7.524, 4.675, 6.161], [8.591, 5.809, 10.99], [7.769, 8.031, 7.49], [1.436, 4.681, 10.758], [6.704, 9.218, 7.52], [0.175, 7.001, 8.766], [4.388, 4.147, 15.29], [3.265, 4.152, 5.286], [8.193, 6.123, 5.777], [9.105, 8.671, 5.25], [10.526, 3.859, 10.788], [5.504, 2.84, 10.924], [9.742, 0.715, 9.42], [6.753, 1.851, 10.768], [9.963, 10.041, 5.563], [0.976, 9.902, 5.043], [5.645, 8.907, 6.335], [2.952, 1.328, 8.235], [6.114, 0.334, 10.604], [3.696, 6.577, 16.041], [4.827, 5.415, 16.135], [3.954, 7.872, 10.913], [0.578, 1.038, 10.313], [5.137, 3.644, 12.28], [9.503, 6.413, 9.753], [2.338, 2.895, 5.814], [7.734, 1.893, 12.039], [3.605, 6.762, 9.751], [9.726, 3.797, 9.362], [3.351, 7.867, 7.41], [0.69, 3.065, 5.682], [9.98, 10.101, 7.185], [4.397, 5.188, 5.924], [4.962, 10.183, 9.607], [5.867, 9.059, 8.886], [4.301, 4.952, 11.77], [5.934, 4.643, 5.721], [2.359, 10.478, 5.659], [3.961, 5.355, 7.493], [3.424, 9.337, 5.237], [2.252, 0.192, 7.291], [2.692, 1.472, 5.064], [4.458, 0.77, 8.499], [8.807, 7.499, 6.383], [10.143, 7.243, 7.246], [4.354, 6.725, 5.31], [0.676, 8.256, 9.664], [7.508, 4.844, 10.246], [7.506, 2.312, 9.405], [9.003, 0.622, 7.967], [7.481, 0.161, 7.537], [2.908, 7.38, 12.091], [4.931, 4.868, 23.176], [6.081, 3.117, 23.601], [9.191, 8.388, 19.456], [6.514, 3.066, 18.309], [1.174, 6.591, 18.419], [1.292, 10.106, 18.087], [0.831, 3.127, 23.605], [2.514, 9.99, 19.842], [5.028, 10.13, 19.727], [2.543, 3.196, 19.908], [3.639, 3.125, 23.552], [5.145, 4.866, 17.688], [6.402, 4.868, 21.787], [10.261, 2.962, 19.32], [10.287, 6.594, 19.85], [6.4, 8.37, 21.784], [0.828, 10.126, 23.6], [6.481, 10.123, 18.246], [8.886, 10.124, 23.55], [8.928, 8.374, 21.593], [6.402, 1.371, 21.782], [7.766, 3.117, 19.953], [3.636, 10.122, 23.547], [10.291, 10.248, 19.49], [9.266, 1.506, 14.456], [3.68, 1.377, 21.592], [1.563, 1.579, 14.119], [3.678, 8.375, 21.588], [2.37, 1.397, 18.145], [6.078, 10.12, 23.597], [6.076, 6.618, 23.6], [1.762, 9.89, 16.037], [6.584, 6.704, 18.186], [2.266, 10.126, 22.074], [3.878, 1.384, 19.464], [8.929, 4.872, 21.595], [0.827, 6.623, 23.601], [6.369, 10.121, 13.379], [8.884, 6.627, 23.55], [2.647, 8.282, 17.767], [7.52, 3.121, 22.075], [9.086, 1.352, 19.489], [2.27, 3.127, 22.076], [3.965, 1.348, 15.349], [7.795, 6.61, 19.884], [8.931, 1.376, 21.594], [7.766, 1.434, 18.004], [8.888, 3.124, 23.552], [3.912, 4.895, 19.509], [4.929, 8.37, 23.173], [10.179, 8.373, 23.178], [9.138, 4.842, 19.421], [7.516, 6.62, 22.076], [10.182, 4.873, 23.179], [3.635, 6.625, 23.543], [4.934, 1.37, 23.176], [2.543, 6.705, 19.951], [1.392, 3.289, 18.057], [7.517, 10.122, 22.075], [1.15, 8.375, 21.788], [5.08, 3.201, 19.701], [6.51, 1.96, 14.957], [2.533, 4.99, 18.069], [5.107, 6.57, 19.641], [10.183, 1.376, 23.179], [3.962, 8.376, 19.466], [1.152, 1.379, 21.788], [3.68, 4.87, 21.59], [2.265, 6.624, 22.072], [1.482, 7.589, 14.647], [1.837, 3.226, 16.133], [1.15, 4.874, 21.786], [4.106, 2.693, 13.053], [10.641, 8.287, 17.973], [10.816, 0.66, 15.134], [5.516, 0.209, 14.893], [6.273, 6.158, 15.871], [2.856, 8.283, 15.733], [7.119, 8.878, 11.836], [5.326, 8.371, 17.943], [10.293, 9.559, 14.28], [7.782, 10.102, 19.926], [2.211, 4.622, 13.578], [7.838, 2.614, 13.874], [5.272, 1.404, 17.964], [7.678, 4.818, 18.024], [0.236, 7.858, 12.319], [7.832, 8.338, 17.999], [10.532, 0.962, 17.019], [6.52, 10.032, 16.222], [2.562, 5.491, 12.054], [9.327, 7.112, 14.51], [10.536, 4.993, 17.911], [8.559, 4.108, 14.648], [3.02, 2.824, 14.7], [7.683, 5.896, 14.17], [6.472, 4.089, 13.097], [4.186, 9.18, 14.868]]}, "run_times": ["melt and quench of 2 cells with the learned potential PET-MAD, 64 runs (170 atoms): 3,289 to 6,056 s each on 4 vCPUs (AMD EPYC, Intel Xeon).", "r²SCAN relaxation, 127 runs (170 atoms): 133 to 1,243 s each on 16 vCPUs (AMD EPYC, Intel Xeon).", "HSE06 single point, 4 runs (170 atoms): 658 to 1,104 s each on 16 vCPUs (AMD EPYC, Intel Xeon)."]}